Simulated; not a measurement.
{"reaction": "HfF(OH)3 → HfF(OH)2 + OH", "what": "Loss of OH from fluorotrihydroxohafnium as a radical, in the gas", "ligands": {"OH": "hydroxo"}, "about": "Each species is calculated as one uncharged molecule in vacuum, in its lowest form found, whatever its form in a real solid, liquid or vapour. Molecules are chosen to fill series, and some have never been made.", "series": ["Loss of OH from MF(OH)3 as a radical, in the gas", "Loss of X from HfFX3 as a radical, in the gas", "Loss of OH from Hf(OH)3Z as a radical, in the gas", "Loss of OH from Hf(OH)ₙF₄₋ₙ as a radical, in the gas"], "method": {"program": "The DFT code, in Gaussian basis sets, with all electrons and scalar relativity (X2C).", "structures": "Shapes, conformers and spins were searched with the learned potential OrbMol-v2. The lowest few of each spin were then relaxed in PBE0-D3(BJ), which also gave the harmonic vibrations. That used x2c-TZVPPall on C and H, and the energies' basis on other atoms.", "energies": "Single points on those structures, each with a search for lower electronic states, in x2c-TZVPPall (quadruple zeta from K on) with added diffuse functions, and with no counterpoise correction. Open shells are unrestricted, and so is a singlet where that lowers it. Each species has the spin that is lowest in ωB97M-V, which is the main method. ωB97M(2) is a double hybrid. Its second-order term can fail badly for a partly filled d shell, above all in the first row.", "CCSD(T)": "On restricted Hartree–Fock orbitals, in x2c-TZVPPall, plus MP2's change on going to x2c-QZVPPall with added diffuse functions. Hf to Hg instead have cc-pwCVTZ-PP and cc-pwCVQZ-PP, with core potentials. The valence is correlated, with any shells just under it, and the rest is frozen. It isn't extrapolated to a complete basis.", "thermal_terms": "An ideal gas at 1 bar, of rigid rotors with PBE0-D3(BJ)'s unscaled harmonic vibrations. The entropy of modes under about 100 cm⁻¹ is damped by Grimme's formula. Only one conformer counts, so entropies and free energies of floppy molecules are rough. All the methods share these terms, and the spin–orbit shift.", "charges_and_bond_orders": "Intrinsic charges and spin populations come from the DFT code's own form of intrinsic atomic orbitals, and bond orders are Wiberg–Mayer indices in similar orbitals.", "spin_orbit_coupling": "Its shift is that of self-consistent two-component PBE0, in a triple-zeta basis with spin–orbit core potentials on heavy atoms. A light degenerate radical has its first-order lowering instead, and a free F, Cl or Br atom has its hydride's shift plus that lowering (an atom's from the DFT code's built-in PBE atom)."}, "check_against_measurements": "This reaction counts as unchecked, as the check had too few cases like it. On 30 measured transition metals' bond enthalpies (nearly all to F, Cl or methyl, and none of them to Zr or Hf), ωB97M-V is off by a mean of 18 kJ/mol (4.8%), and passes the marks that were set beforehand.", "check_of_the_search": "Of 139 random reactions that were searched again, with 2.5 times the effort and other random starts, 0 of 263 species and 2 of 32 saddles came out over 4 kJ/mol lower. The largest fall in a barrier was 41 kJ/mol (13%). The reaction enthalpies moved by a mean of 0.1 kJ/mol (0.04%). That leaves out 1 whose repeat hadn't ended.", "products_less_reactants": {"enthalpy_at_298_K_kJ_per_mol": {"ωB97M-V": 544.7, "PBE0-D3(BJ)": 527.3, "r²SCAN-D4": 530.9, "ωB97M(2)": 542.7, "CCSD(T)": 549.3}, "agreement": "The 5 values agree on its sign. They span 22 kJ/mol, or 4% of ωB97M-V's.", "its_parts_kJ_per_mol": {"ωB97M-V electronic energy": 552.8, "spin–orbit shift": -0.9, "PBE0-D3(BJ) zero-point energy": -10.9, "heating to 298 K": 3.7}, "PBE0-D3(BJ)_entropy_at_298_K_J_per_mol_K": 150, "ωB97M-V_Gibbs_energy_at_1_bar_kJ_per_mol": {"298 K": 500, "500 K": 471, "700 K": 444}, "D3(BJ)_dispersion's_part_of_PBE0's_value_kJ_per_mol": 3.4}, "the_broken_bond_in_PBE0-D3(BJ)": {"ligand": "OH", "distances_Å": {"Hf–O": 1.916}, "bond_order": 1.01, "relaxed_force_constant_N_per_m": 329, "ligand's_intrinsic_charge_e": -0.4, "ligand's_Bader_charge_e": -0.67, "electronic_energy_to_part_the_unrelaxed_fragments_kJ_per_mol": 562, "their_relaxation_afterwards_kJ_per_mol": {"the rest": -26, "the ligand": -1}}, "ceilings_on_the_rate": {"method": "A rough ceiling, as no path was searched: the equilibrium constant, times the rate at which the two products would rejoin if every collision of hard spheres 5 Å across did so, and at most kT/h. A barrier to rejoining, a change of spin or the need to line up makes the real rate lower, perhaps by powers of ten. It's the forward rate alone, in the high-pressure limit, so a small molecule at a reactor's pressure can be far slower, and a surface far faster. The rates aren't checked against measurements, and an error of 10 kJ/mol changes one 8-fold at 300 °C. The methods share their entropies, whose error can be tenfold too, and isn't in the spread.", "200 °C": {"log10_of_the_rate_per_s": {"ωB97M-V": -42.5, "PBE0-D3(BJ)": -40.5, "r²SCAN-D4": -40.9, "ωB97M(2)": -42.2, "CCSD(T)": -43.0}, "spread_across_methods_in_powers_of_ten": 2.4, "in_ωB97M-V": {"set_by": "the products' parting", "ΔH_kJ_per_mol": 544, "log10_of_the_prefactor_of_exp(−ΔH/RT)_per_s": 17.5}}, "300 °C": {"log10_of_the_rate_per_s": {"ωB97M-V": -32.1, "PBE0-D3(BJ)": -30.5, "r²SCAN-D4": -30.8, "ωB97M(2)": -31.9, "CCSD(T)": -32.5}, "spread_across_methods_in_powers_of_ten": 2.0, "in_ωB97M-V": {"set_by": "the products' parting", "ΔH_kJ_per_mol": 543, "log10_of_the_prefactor_of_exp(−ΔH/RT)_per_s": 17.4}}, "400 °C": {"log10_of_the_rate_per_s": {"ωB97M-V": -24.8, "PBE0-D3(BJ)": -23.5, "r²SCAN-D4": -23.8, "ωB97M(2)": -24.7, "CCSD(T)": -25.2}, "spread_across_methods_in_powers_of_ten": 1.7, "in_ωB97M-V": {"set_by": "the products' parting", "ΔH_kJ_per_mol": 542, "log10_of_the_prefactor_of_exp(−ΔH/RT)_per_s": 17.2}}}, "species": [{"species": "HfF(OH)3", "name": "fluorotrihydroxohafnium", "formula": "H3FHfO3", "spin": "singlet", "starts_relaxed": {"by the learned potential": 32, "by DFT, until clearly higher": 3}, "in_PBE0-D3(BJ)": {"bonds_to_the_centre": [{"ligand": "F", "count": 1, "distances_Å": {"Hf–F": 1.912}, "bond_order": 0.78, "relaxed_force_constant_N_per_m": 388, "ligand's_intrinsic_charge_e": -0.53}, {"ligand": "OH", "count": 3, "distances_Å": {"Hf–O": 1.916}, "bond_order": 1.01, "relaxed_force_constant_N_per_m": 329, "ligand's_intrinsic_charge_e": -0.4}], "angles_degrees": {"F–Hf–O": [109], "O–Hf–O": [110]}, "centre's_charge_e": {"intrinsic": 1.73, "Bader": 2.75}, "dipole_moment_D": 3.07, "highest_filled_level_eV": -9.16, "orbital_gap_eV": 8.54, "zero_point_energy_kJ_per_mol": 101.8, "entropy_at_298_K_J_per_mol_K": 392, "strongest_harmonic_infrared_bands_[cm⁻¹,km/mol]": [[210, 189], [276, 411], [628, 143], [686, 327], [4023, 608]], "atoms_Å": "Hf 0.000 0.000 0.000; F -0.119 -1.808 -0.608; O -0.286 1.165 -1.494; H 0.001 1.815 -2.125; O -1.344 0.283 1.335; H -2.144 0.681 1.661; O 1.745 0.281 0.739; H 2.343 0.451 1.458"}}, {"species": "HfF(OH)2", "name": "fluorodihydroxohafnium", "formula": "H2FHfO2", "spin": "doublet", "⟨S²⟩_in_ωB97M-V": 0.751, "starts_relaxed": {"by the learned potential": 32, "by DFT, until clearly higher": 5}, "in_PBE0-D3(BJ)": {"bonds_to_the_centre": [{"ligand": "F", "count": 1, "distances_Å": {"Hf–F": 1.907}, "bond_order": 0.8, "relaxed_force_constant_N_per_m": 389, "ligand's_intrinsic_charge_e": -0.52}, {"ligand": "OH", "count": 2, "distances_Å": {"Hf–O": 1.902}, "bond_order": 1.06, "relaxed_force_constant_N_per_m": 342, "ligand's_intrinsic_charge_e": -0.39}], "angles_degrees": {"F–Hf–O": [119], "O–Hf–O": [123]}, "centre's_charge_e": {"intrinsic": 1.3, "Bader": 2.15}, "centre's_intrinsic_spin_population": 1.03, "dipole_moment_D": 2.88, "highest_filled_level_eV": -5.06, "orbital_gap_eV": 3.31, "zero_point_energy_kJ_per_mol": 68.3, "entropy_at_298_K_J_per_mol_K": 359, "strongest_harmonic_infrared_bands_[cm⁻¹,km/mol]": [[229, 167], [322, 171], [632, 113], [696, 182], [4035, 448]], "atoms_Å": "Hf 0.000 0.000 0.000; F -0.278 -1.832 0.452; O 1.091 0.416 -1.502; H 1.611 0.760 -2.218; O -0.817 1.342 1.073; H -1.165 2.098 1.529"}}, {"species": "OH", "name": "hydroxyl radical", "formula": "HO", "smiles": "[OH]", "spin": "doublet", "⟨S²⟩_in_ωB97M-V": 0.753}], "run_times": ["search over shapes, conformers and spins, with the learned potential OrbMol-v2, 3 runs (2 to 8 atoms): 14 to 34 s each on 4 vCPUs (AMD EPYC, Intel Xeon).", "PBE0-D3(BJ) relaxations and vibrations, in the DFT code, 3 runs (2 to 8 atoms): 5 to 992 s each on 4 vCPUs (AMD EPYC).", "single points in four functionals, with PBE0's charges and bond orders, in the DFT code, 3 runs (2 to 8 atoms): 8 to 166 s each on 4 vCPUs (AMD EPYC).", "PBE0 single points without and with spin–orbit coupling, in the DFT code, 3 runs (2 to 8 atoms): 4 to 39 s each on 4 vCPUs (AMD EPYC).", "CCSD(T) in a triple-zeta basis, and MP2 in a quadruple-zeta one, in the DFT code (8 atoms): 44 s on 16 vCPUs (AMD EPYC).", "CCSD(T) in a triple-zeta basis, and MP2 in a quadruple-zeta one, in the DFT code (6 atoms): 146 s on 8 vCPUs (AMD EPYC).", "CCSD(T) in a triple-zeta basis, and MP2 in a quadruple-zeta one, in the DFT code (2 atoms): 3 s on 4 vCPUs (AMD EPYC).", "PBE0-D3(BJ) single points of the two unrelaxed fragments, in the DFT code (6 atoms): 13 s on 4 vCPUs (AMD EPYC)."]}